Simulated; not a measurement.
{"formula": "MnPt12Sn3", "space_group": "P4/mmm", "property": "orbital make-up of the electronic states", "method": {"name": "r²SCAN, with Löwdin's projections of the states", "program": "our DFT code", "known_error": "In our tests on 61 crystals, our DFT code and VASP agreed within 0.05 eV on a centre and 1 point on a share nine times in ten, but another choice of orbitals often changes a share by 10 to 60% of itself, and typically moves a centre by 0.1 eV, or by 0.3 for an early metal's d and 0.7 for a metal's p."}, "notes": ["Our DFT code projects the states on free atoms' orbitals, made orthogonal by Löwdin's method, and our own script averages over energy, so counts and shares are approximate.", "A shell's centre is the mean energy of the middle 80% of its filled states, over all its element's atoms, and its marks are the means around their 10% and 90% points. Its count includes its share of the bonds, so a formally empty shell has one too.", "Energies are from the Fermi level, and states are counted down to −12 eV, or −17 for Sn 5s and Sn 5p. A shell may have gaps between its marks, so its centre is a mean and needn't be a level. Weight in a distant band can pull a mark far out, and the centre too.", "Densities of states are of both spins, and are converged to about 5%, except beside narrow peaks and in dips. Those at the Fermi level are averaged over about 0.1 eV, so beside a steep edge they take in its tail.", "The rest of the states lies in shells that aren't named, such as most elements' outer s, or in no orbital, as between the atoms. Most metals' empty p shells aren't projected on, so their neighbours' counts and shares take in part of that weight.", "These states are calculated without spin–orbit coupling, which would split Pt 5d and Sn 5p.", "The remaining notes are on the crystal's structure and ground state.", "r²SCAN can give a metal moments that are too large, or that the real one lacks, and can choose the wrong order."], "caution": "The crystal's structure or ground state is in some doubt; see the notes after the results.", "values": {"filled_shells": {"Mn 3d": {"electrons_per_atom": 5.4, "centre_eV": -2.77, "lower_mark_eV": -5.0, "upper_mark_eV": -0.9}, "Pt 5d": {"electrons_per_atom": 9.0, "centre_eV": -3.37, "lower_mark_eV": -5.8, "upper_mark_eV": -1.1}, "Sn 5s": {"electrons_per_atom": 1.4, "centre_eV": -8.07, "lower_mark_eV": -10.7, "upper_mark_eV": -1.1}, "Sn 5p": {"electrons_per_atom": 2.5, "centre_eV": -5.29, "lower_mark_eV": -7.7, "upper_mark_eV": -1.9}}, "states_at_the_fermi_level_per_eV_per_atom": 0.5, "mean_states_per_eV_per_atom_in_ranges_from_the_fermi_level": {"−1.5 to 0 eV": 0.87, "−0.3 to 0 eV": 0.7, "0 to 0.3 eV": 0.38, "0 to 1.5 eV": 0.35}, "shares_at_the_fermi_level_percent": {"Pt 5d": 87, "Sn 5p": 3, "Mn 3d": 2, "Sn 5s": 2, "the rest": 6}, "states_at_the_fermi_level_per_eV_per_atom_of_its_element": {"Mn 3d": 0.18, "Pt 5d": 0.58, "Sn 5s": 0.042, "Sn 5p": 0.075}}, "structure": {"cell": {"a": 3.993, "c": 16.038}, "sites": [["Mn", "1a", 0, 0, 0], ["Pt", "1c", 0.5, 0.5, 0], ["Pt", "1d", 0.5, 0.5, 0.5], ["Pt", "2h", 0.5, 0.5, 0.2482], ["Pt", "4i", 0, 0.5, 0.1194], ["Pt", "4i", 0, 0.5, 0.3735], ["Sn", "1b", 0, 0, 0.5], ["Sn", "2g", 0, 0, 0.2433]], "relaxed_in": "r²SCAN", "starting_structure": "a calculated one from the Alexandria database"}, "ground_state": {"method": "r²SCAN", "program": "our DFT code", "energy_above_hull_meV_per_atom": 5, "magnetic_order": "ferromagnetic", "kind_of_order_is_decided_in_this_method": false}, "notes_on_the_results": {"notes": ["Within 1.5 eV of the Fermi level the density of states, per eV and atom and averaged over about 0.1 eV, is highest (1.26) at −1.25 eV. Within 1.5 eV of the Fermi level it is lowest (0.12) at +0.60 eV.", "The remaining notes are on the crystal's structure and ground state.", "The magnetic order is undecided, since the lowest states are too close to rank with confidence."]}, "run_times": {"this_property": ["Our DFT code, r²SCAN single point with density of states (16 atoms, 243 k-points, 1,156-point k-mesh for the density of states, spin-polarised): 56 s on 16 vCPUs (AMD EPYC)."]}}